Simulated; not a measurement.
{"formula": "K3ZnMn2F9", "space_group": "P-3m1", "property": "altermagnetism and spin splitting", "method": {"name": "r²SCAN+U (U = 1.7 eV on Mn)", "program": "dft", "known_error": "Its classing of a given order agreed with a second analysis for all 137 antiferromagnets in our tests, so it is as sure as the calculated order and structure."}, "notes": ["The remaining notes are on the crystal's structure and ground state.", "In our tests on five chlorides and bromides, the gap in r²SCAN with a U was up to 1.5 eV too narrow. We have tested no fluoride, whose gap may be several eV too narrow.", "r²SCAN+U can choose the wrong magnetic order, or give one to a crystal that really has none."], "values": {"is_altermagnet": false, "largest_spin_moment_within_a_sphere_μB": 4.23}, "structure": {"cell": {"a": 5.86, "c": 7.18}, "sites": [["K", "1a", 0, 0, 0], ["K", "2d", "1/3", "2/3", 0.3339], ["Zn", "1b", 0, 0, 0.5], ["Mn", "2d", "1/3", "2/3", 0.8284], ["F", "3e", 0.5, 0, 0], ["F", "6i", 0.1632, 0.8368, 0.662]], "relaxed_in": "r²SCAN+U (U = 1.7 eV on Mn)", "starting_structure": "a calculated one from the Alexandria database"}, "ground_state": {"method": "r²SCAN+U", "program": "dft", "energy_above_hull_meV_per_atom": 2, "magnetic_order": "antiferromagnetic"}, "notes_on_the_results": {"notes": ["In the calculated order, spins are opposed in all of the Mn–Mn pairs at 4.19 Å and in all at 5.80 Å. The real crystal's pattern can be another.", "It isn't an altermagnet, since an inversion takes one spin's atoms to the other's, which makes the two spins' bands the same at every k-point. None of the orders that were searched is one."]}}